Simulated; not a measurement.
{"property": "adsorption energy", "adsorbate": "AlMe3", "adsorbate_name": "trimethylaluminium", "adsorbate_formula": "C3H9Al", "surface": "a free monolayer of h-BN", "series": ["Adsorption of the methylaluminium chlorides on a free monolayer of h-BN, changing the number of Cl", "Adsorption of compounds of Al on a free monolayer of h-BN, changing the ligands", "Adsorption of the compounds MMe3 on a free monolayer of h-BN, changing the central atom M", "Adsorption of AlMe3 on layered materials, changing the material"], "definition": "The energy of the slab with one adsorbate, less those of the relaxed clean slab and the free adsorbate, so that a negative one means binding. It has no zero-point, thermal or spin–orbit term.", "method": "Plane-wave PAW DFT in our DFT code, with a dipole correction and Gaussian smearing of 0.01 eV, extrapolated to none. r²SCAN+rVV10 relaxed the slabs at a cutoff of 570 eV with the Γ point. rev-vdW-DF2, RPBE-D3, HSE06-D3 and ωB97M-V are self-consistent single points on those structures, at 510 eV (570 for ωB97M-V). D3 is the dftd3 library's, with zero damping for RPBE and Becke–Johnson damping for HSE06. VASP 6.6.1 repeated the main single points at 600 eV, from two starts of the spins and with a free moment. The free adsorbate is in a box, at Γ, relaxed from a conformer that the learned potential OrbMol chose. Our DFT code's cutoffs are the middle of a smooth edge, and its single points have its search for lower electronic states. The slab's runs have no spin, and that with the adsorbate was tested for a magnetic state.", "slab": "The sheet has the bulk crystal's lattice, and one atom is held so that it can't drift. Its cell has 25 B and 25 N, and one adsorbate on one side, which is 0.74 per nm².", "search": "The learned potential PET-MAD with D3 and another learned potential proposed poses from 240 starts and 48 further moves. DFT took a few steps in 10 trials, and went on to relax 2. The search was for the whole molecule, and didn't look for its reactions, whose products may lie much lower. Starts were put in contact, so a barrier may lie between the gas and a structure here.", "known_errors": "Against 9 measured energies of hydrocarbons, N₂ and CO on graphite or graphene, r²SCAN+rVV10 passed our check. It missed them by 0.01 eV on average (3% of their mean), and changes between like cases by 0.02 eV (7%). The other methods' errors in the energies were 6% in rev-vdW-DF2 and 6% in RPBE-D3. None of those adsorbates had Al, so this case counts as unchecked. In 76 adsorptions of molecules on silicon and, less often, its oxide and nitride, mostly weak ones, the mean differences from our values corrected to CCSD(T) were 8% (0.05 eV) for r²SCAN+rVV10, 10% for rev-vdW-DF2, 12% for ωB97M-V, 15% for RPBE-D3 and 17% for HSE06-D3. In 70 random cases, two searches that were at least as thorough as this one differed by over 0.05 eV in five (by up to 1.2 eV, or about 50%), and in a sixth only one of them found a minimum with the molecule whole. So a lower structure is missed in a few per cent or more. In 25 cases, 1.3 to 2 times the area moved the energy by 0.02 eV on average (1%), and 0.19 at most. In 27 cases on nine crystalline faces, a slab half as thick again moved it by 0.01 eV on average (1%) and 0.08 at most, but on rutile TiO₂(110) the thickness moved it by up to 0.3 eV (12%).", "notes": ["The energies count from a single molecule, but its vapour can be largely dimers or larger clusters, from which it would bind less strongly."], "adsorption_energy_eV": {"r²SCAN+rVV10": -0.59, "rev-vdW-DF2": -0.52, "RPBE-D3": -0.48, "HSE06-D3": -0.59, "ωB97M-V": -0.68, "r²SCAN+rVV10 in VASP": -0.6}, "agreement": "The 5 functionals agree on the sign. They span 0.20 eV, or 34% of r²SCAN+rVV10's value.", "the_same_from_half_of_Al2Me6_eV": {"r²SCAN+rVV10": -0.03, "rev-vdW-DF2": -0.08, "RPBE-D3": -0.07, "HSE06-D3": -0.06, "ωB97M-V": -0.19, "r²SCAN+rVV10 in VASP": -0.03}, "log10_of_the_desorption_rate_per_s": {"about": "Only an estimate, which takes the binding energy for the barrier. Its prefactor of 1e16 per second is assumed, and could be off by two or three powers of ten. Each 0.1 eV of error in the energy is about another, and r²SCAN+rVV10 mostly binds too strongly, so the true rate is probably higher, and may lie outside the range. A reaction may come first.", "150 °C": {"r²SCAN+rVV10": 9, "range_over_the_functionals": [8, 10]}, "300 °C": {"r²SCAN+rVV10": 11, "range_over_the_functionals": [10, 12]}}, "in_r²SCAN+rVV10": {"geometry": {"about": "A bond here is a distance within 0.4 Å of the sum of two covalent radii, or 0.3 Å with H, and a partial one within about 0.7 Å.", "binding": "Its Al is near enough to the surface's N for a long or partial bond.", "bonds_to_the_surface": {"adsorbate Al (which had bonds to 3 C) to surface N (which had bonds to 3 B)": {"ang": [2.47], "bond_index_ICOBI": [0.17]}}, "height_of_its_lowest_Al_over_the_outermost_B_and_N_ang": 2.74, "its_most_changed_bonds_free_and_adsorbed_ang": {"Al–C": [[1.953, 1.967], [1.953, 1.967], [1.953, 1.966]]}, "angles_free_and_adsorbed_deg": {"at its bonded Al": [[120.0, 120.0, 120.0], [116.4, 116.5, 116.5]]}, "largest_move_in_the_slab_but_for_H_ang": {"N": 0.26}, "shortest_distance_to_its_periodic_images_ang": 7.98}, "parts_of_the_energy_eV": {"straining_the_slab": 0.14, "straining_the_adsorbate": 0.17, "joining_the_two_in_those_shapes": -0.9}, "rVV10's_term_within_the_whole_eV": -0.31, "bader_charges_e": {"net_on_the_adsorbate's_atoms": 0.01, "at_its_closest_bonds_before_and_after": {"adsorbate Al (which had bonds to 3 C)": [2.35, 2.37], "surface N (which had bonds to 3 B)": [-2.31, -2.36]}}, "dipole_of_the_free_adsorbate_debye": 0.0, "shift_of_the_vacuum_level_on_adsorption_eV": 0.44, "structure": {"about": "In Å, from the slab's nearest atom, with z along the outward normal.", "cell_ang": [[12.503, 0.0, 0.0], [-6.251, 10.828, 0.0], [0.0, 0.0, 21.0]], "adsorbate": ["Al 0.00 0.00 2.47", "C 1.92 0.19 2.84", "H 2.53 -0.66 2.52", "H 2.01 0.24 3.93", "H 2.38 1.10 2.45", "C -1.13 1.57 2.84", "H -0.70 2.52 2.52", "H -1.23 1.62 3.93", "H -2.15 1.52 2.45", "C -0.80 -1.76 2.84", "H -1.84 -1.86 2.52", "H -0.25 -2.62 2.45", "H -0.80 -1.87 3.93"], "nearest_atoms_of_the_slab": ["N 0.00 0.00 0.00", "B 1.26 0.73 -0.18", "B -1.26 0.73 -0.18", "B 0.00 -1.46 -0.18", "N 2.50 0.00 -0.30", "N -1.25 2.16 -0.30", "B -2.50 -1.45 -0.27", "N -1.25 -2.16 -0.30", "B 2.50 -1.44 -0.27", "B 0.00 2.89 -0.27", "B -1.25 -3.61 -0.30", "B -2.50 2.89 -0.30", "B 3.75 0.72 -0.30", "N -2.50 0.00 -0.24", "N 1.25 2.16 -0.24", "N 1.25 -2.16 -0.24", "N -3.75 2.16 -0.29", "N 0.00 -4.33 -0.29", "N 3.75 2.16 -0.29", "B -3.75 0.72 -0.27", "B 2.50 2.89 -0.27", "B 1.25 -3.61 -0.27", "N -3.75 -2.17 -0.29", "N 0.00 4.33 -0.28", "N 3.75 -2.17 -0.29", "N -2.50 4.33 -0.30", "N -2.50 -4.33 -0.30", "N 5.00 0.00 -0.30"]}}, "orbital_levels_from_the_vacuum_eV": {"about": "A thin slab's edges differ from a thick crystal's, and may be those of either face. An empty level within 1.2 eV of the vacuum is left out.", "r²SCAN+rVV10": {"clean_slab_over_the_whole_zone": {"highest_filled": -6.03}, "free_adsorbate": {"highest_filled": -6.51}, "clean_slab_on_the_mesh": {"highest_filled": -6.44}, "with_the_adsorbate_on_the_mesh": {"highest_filled": -6.41, "lowest_empty": -1.2, "shares_of_those_on_the_adsorbate": [0.95, 0.18]}}, "HSE06": {"clean_slab_over_the_whole_zone": {"highest_filled": -6.57}, "free_adsorbate": {"highest_filled": -7.15}, "clean_slab_on_the_mesh": {"highest_filled": -7.0}, "with_the_adsorbate_on_the_mesh": {"highest_filled": -7.0, "lowest_empty": -1.25, "shares_of_those_on_the_adsorbate": [0.95, 0.19]}}}, "runs_below": "They are those on the slab with its adsorbate, and any that ran out of memory. The references' had like inputs, and are left out with their warnings. The first steps were stopped after six on purpose, which our DFT code can call a failure.", "run_times": ["relaxations with a learned potential, and not DFT (63 atoms): 22 s on one shared H100.", "search for poses with the learned potential PET-MAD-S 1.6.0 and D3 (63 atoms): 1,043 s on 16 vCPUs (AMD EPYC).", "r²SCAN+rVV10 first steps from several poses in our DFT code, 3 runs (63 atoms): 107 to 222 s each on 8 vCPUs (AMD EPYC).", "r²SCAN+rVV10 relaxation in our DFT code (63 atoms): 132 s on 8 vCPUs (AMD EPYC).", "r²SCAN+rVV10 single point in our DFT code (63 atoms): 95 s on 8 vCPUs (AMD EPYC).", "rev-vdW-DF2 and RPBE single points in our DFT code (63 atoms): 37 s on 8 vCPUs (AMD EPYC).", "HSE06 single point in our DFT code (63 atoms): 15 s on one H200.", "ωB97M-V single point in our DFT code (63 atoms): 14 s on one H200.", "run in our DFT code that needed more memory: 50 s on 8 vCPUs (AMD EPYC)."]}